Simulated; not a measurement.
{"property": "adsorption energy", "adsorbate": "NMe3", "adsorbate_name": "trimethylamine", "adsorbate_formula": "C3H9N", "surface": "bare Ru(0001)", "series": ["Adsorption of ammonia and the methylamines on bare Ru(0001), changing the number of methyl groups", "Adsorption of NMe3 on the close-packed faces of bare metals, changing the metal", "Adsorption of NMe3 on the metals, nitrides and oxides that meet in selective deposition, changing the surface", "Adsorption of NMe3 on Ru(0001), changing how the surface is ended"], "definition": "The energy of the slab with one adsorbate, less those of the relaxed clean slab and the free adsorbate, so that a negative one means binding. It has no zero-point, thermal or spin–orbit term.", "method": "Plane-wave PAW DFT in our DFT code, with a dipole correction and Gaussian smearing of 0.2 eV, extrapolated to none. r²SCAN+rVV10 relaxed the slabs at a cutoff of 570 eV with a shifted 2×2 mesh, and their energies are single points with a shifted 3×3 mesh. rev-vdW-DF2 and vdW-DF2 each relaxed the lowest structure and its references again, with no search of its own (so a looser form may be lower in it) and with the slab scaled to its own lattice, at 510 eV (570 for vdW-DF2). VASP 6.6.1 repeated the main single points at 600 eV, from two starts of the spins and with a free moment. In at least one of VASP's single points the second start didn't finish, so the first was taken. The free adsorbate is in a box, at Γ with 0.01 eV of smearing, relaxed from a conformer that the learned potential OrbMol chose. Our DFT code's cutoffs are the middle of a smooth edge, and its single points have its search for lower electronic states. The slab's runs have no spin.", "slab": "The slab was cut from the bulk crystal, with 4 atomic layers. The lowest 2 are held at the bulk's places. Its cell has 64 Ru, and one adsorbate on one side, which is 0.99 per nm².", "search": "The learned potential PET-MAD with D3 and another learned potential proposed poses from 240 starts and 48 further moves. DFT took a few steps in 5 trials, and went on to relax 2. The search was for the whole molecule, and didn't look for its reactions, whose products may lie much lower. Starts were put in contact, so a barrier may lie between the gas and a structure here.", "known_errors": "Against 16 measured energies of NH₃ and small organic molecules on Cu, Ag, Au and Pt, r²SCAN+rVV10 failed our check. It missed them by 0.22 eV on average (31% of their mean), always binding too strongly, and changes between like cases by 0.22 eV (42%). The other methods' errors in the energies were 11% in rev-vdW-DF2, 34% in vdW-DF2 and 55% in RPBE (4 cases). Against the RPA on its own structures, on Cu, Ru, Mo and TiN, r²SCAN+rVV10 bound molecules more strongly by 0.42 eV on average (44%, in 38 cases), and atoms and radicals by 0.45 eV (12%, in 17). rev-vdW-DF2 did so by 21% and 13%. In 70 random cases, two searches that were at least as thorough as this one differed by over 0.05 eV in five (by up to 1.2 eV, or about 50%), and in a sixth only one of them found a minimum with the molecule whole. So a lower structure is missed in a few per cent or more. In 25 cases, 1.3 to 2 times the area moved the energy by 0.02 eV on average (1%), and 0.19 at most. On ten metallic faces two more held layers moved CO's and O's energies by 0.06 eV on average (2%), and by 0.13 at most.", "adsorption_energy_eV": {"r²SCAN+rVV10": -1.54, "rev-vdW-DF2": -1.31, "vdW-DF2": -0.93, "r²SCAN+rVV10 in VASP": -1.55}, "agreement": "The 3 functionals agree on the sign. They span 0.61 eV, or 40% of r²SCAN+rVV10's value.", "log10_of_the_desorption_rate_per_s": {"about": "Only an estimate, which takes the binding energy for the barrier. Its prefactor of 1e16 per second is assumed, and could be off by two or three powers of ten. Each 0.1 eV of error in the energy is about another, and r²SCAN+rVV10 mostly binds too strongly, so the true rate is probably higher, and may lie outside the range. A reaction may come first.", "150 °C": {"r²SCAN+rVV10": -2, "range_over_the_functionals": [-2, 5]}, "300 °C": {"r²SCAN+rVV10": 2, "range_over_the_functionals": [2, 8]}}, "in_r²SCAN+rVV10": {"geometry": {"about": "A bond here is a distance within 0.4 Å of the sum of two covalent radii, or 0.3 Å with H.", "binding": "Its N is bonded to 1 Ru of the surface.", "bonds_to_the_surface": {"adsorbate N (which had bonds to 3 C) to surface Ru": {"ang": [2.29], "bond_index_ICOBI": [0.3]}}, "height_of_its_lowest_N_over_the_outermost_Ru_ang": 2.37, "its_most_changed_bonds_free_and_adsorbed_ang": {"C–N": [[1.449, 1.476], [1.449, 1.476], [1.45, 1.476]]}, "angles_free_and_adsorbed_deg": {"at its bonded N": [[110.8, 110.8, 110.8], [107.8, 107.8, 107.8]]}, "largest_move_in_the_slab_but_for_H_ang": {"Ru": 0.08}, "shortest_distance_to_its_periodic_images_ang": 6.59}, "parts_of_the_energy_eV": {"straining_the_slab": 0.08, "straining_the_adsorbate": 0.06, "joining_the_two_in_those_shapes": -1.68}, "rVV10's_term_within_the_whole_eV": -0.52, "bader_charges_e": {"net_on_the_adsorbate's_atoms": 0.07, "at_its_closest_bonds_before_and_after": {"adsorbate N (which had bonds to 3 C)": [-1.03, -1.02], "surface Ru": [-0.06, 0.1]}}, "dipole_of_the_free_adsorbate_debye": 0.49, "work_function_clean_and_covered_eV": [5.15, 3.92], "d_band_centre_of_the_clean_site_from_the_fermi_level_eV": {"Ru": -1.59}, "other_relaxed_structures": [{"binding": "Its H is near enough to the surface's Ru for a long or partial bond.", "closest_bonds": ["adsorbate H (which had bonds to 1 C) to surface Ru, 2.09 Å"], "energy_from_the_same_zero_eV": -0.93}], "structure": {"about": "In Å, from the slab's nearest atom, with z along the outward normal.", "cell_ang": [[10.788, 0.0, 0.0], [-5.394, 9.343, 0.0], [0.0, 0.0, 27.0]], "adsorbate": ["C 0.01 1.38 2.81", "N -0.01 0.00 2.29", "C 1.17 -0.70 2.82", "C -1.21 -0.66 2.81", "H 0.91 1.90 2.47", "H -0.87 1.93 2.47", "H 0.01 1.36 3.91", "H 1.17 -1.74 2.47", "H 1.15 -0.69 3.92", "H 2.08 -0.21 2.48", "H -2.11 -0.14 2.46", "H -1.20 -0.65 3.91", "H -1.24 -1.70 2.47"], "nearest_atoms_of_the_slab": ["Ru 0.00 0.00 0.00", "Ru -2.72 0.01 -0.09", "Ru 1.37 2.36 -0.09", "Ru -1.37 2.36 -0.09", "Ru 1.35 -2.36 -0.09", "Ru -1.36 -2.37 -0.09", "Ru 2.72 0.01 -0.09", "Ru -4.05 -2.34 -0.09", "Ru 0.00 4.67 -0.09", "Ru 4.05 -2.34 -0.09"]}}, "as_the_other_functionals_relaxed_it": {"rev-vdW-DF2": {"lattice_longer_by_percent": 0.5, "bond_from_its_N_to_Ru_ang": 2.31}, "vdW-DF2": {"lattice_longer_by_percent": 3.6, "bond_from_its_N_to_Ru_ang": 2.49}}, "orbital_levels_from_the_vacuum_eV": {"about": "An empty level within 1.2 eV of the vacuum is left out.", "r²SCAN+rVV10": {"free_adsorbate": {"highest_filled": -5.11}}}, "runs_below": "They are those on the slab with its adsorbate, and any that ran out of memory. The references' had like inputs, and are left out with their warnings. The first steps were stopped after six on purpose, which our DFT code can call a failure.", "run_times": ["relaxations with a learned potential, and not DFT (77 atoms): 16 s on one shared H100.", "search for poses with the learned potential PET-MAD-S 1.6.0 and D3 (77 atoms): 1,024 s on 16 vCPUs (AMD EPYC).", "r²SCAN+rVV10 first steps from several poses in our DFT code, 2 runs (77 atoms): 241 to 984 s each on 8 vCPUs (AMD EPYC).", "r²SCAN+rVV10 relaxation in our DFT code, 2 runs (77 atoms): 177 to 486 s each on 8 vCPUs (AMD EPYC).", "r²SCAN+rVV10 single point in our DFT code, 2 runs (77 atoms): 427 to 857 s each on 8 vCPUs (AMD EPYC).", "rev-vdW-DF2 relaxation in our DFT code (77 atoms): 209 s on 8 vCPUs (AMD EPYC).", "rev-vdW-DF2 single point in our DFT code (77 atoms): 110 s on 8 vCPUs (AMD EPYC).", "vdW-DF2 relaxation in our DFT code (77 atoms): 769 s on 8 vCPUs (AMD EPYC).", "vdW-DF2 single point in our DFT code (77 atoms): 106 s on 8 vCPUs (AMD EPYC)."]}